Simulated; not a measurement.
{"step": "Ti(N(CH3)2)2Cl2* + SiH3* → Ti(N(CH3)2)2Cl* + SiH3Cl*", "face": "Ti₅Si₃(0001)", "about": "Part of a network of reactions for the thermal atomic layer deposition of Ti5Si3 on itself. The slab was cut from the crystal at rev-vdW-DF2's lattice (a = 7.444, c = 5.105 Å), and is 7.7 Å thick, with its lowest 53% of atoms held and Si and Ti outermost. In rev-vdW-DF2 it had the lowest surface energy of 13 endings of 3 low-index faces that aren't polar, each in its smallest cell, at chemical potentials midway between those of the film's equilibria with its two neighbouring solids. It's a magnet in rev-vdW-DF2, with up to 0.3 μB on an atom, and the learned potentials that proposed its structures take no spin. In rev-vdW-DF2's tests of this slab with Cl, CO and an adatom, a finer k-mesh than the energies' moved an energy of adsorption by up to 0.005 eV (0.2%), and more held layers by 0.08 eV (3.8%), where the percentages are of those energies' mean size. The moments lie in the slab's held underside, and the calculated crystal has none. They vary by a few μB a cell with the method and the k-mesh, at little cost in energy. r²SCAN+rVV10 would make the clean slab a stronger magnet, and 10 meV an atom lower than without spin, but that state isn't used.", "method": "Plane-wave PAW DFT in our DFT code. rev-vdW-DF2 made the structures and vibrations, from starts that learned potentials proposed, and r²SCAN+rVV10, optB88-vdW and RPBE are single points on those structures. optB88-vdW is close kin to rev-vdW-DF2, so their agreement shows little, and RPBE has no dispersion, so it binds large fragments too weakly. A star marks what is adsorbed. Each fragment is alone in its cell on a clean face, where a film that grows is crowded and rough. Energies are electronic, with no zero-point energy unless they say so. The slab is Ti54Si36, with its lowest 48 atoms held, in a cell of 1.44 nm² by 25 Å, with a dipole correction. Its k-mesh is 2×2 shifted for structures and 2×2 shifted for energies, which are extrapolated from a Gaussian smearing of 0.2 eV. Each energy had a search for lower electronic states. rev-vdW-DF2's also tested for a magnet, and the other methods have spin only where it found one. Wavenumbers are with the slab held still, so by the reduced mass the stretch of a bond to one of its atoms is too low, by up to about half where that atom is much the lighter. Reactants and products are each at their lowest found, and apart, from runs that aren't among those timed here. For a metal complex that any cycle doses, a whole silane, H2, O2, O3 and N2O, that is only among the forms in which it lands from the gas. Atoms count as bonded within 1.22 times the sum of their covalent radii plus 0.1 Å, and hollows of different stacking aren't told apart.", "search": "The learned potential PET-MAD began 18 scans and 40 guesses with the bonds half made, and refined the lowest, which it also tried at 24 other places. Another learned potential climbed from 32 copies of the lowest tops. DFT tried 3 of the lowest paths, and a lower one may exist. Moves between sites and conformers are taken to be faster than the step. One calculator jumped between all these structures, which is the likely cause of any warning on its trajectory's energy.", "known_errors": ["Against 15 barriers of small molecules on Ru, Rh, Ir and NiAl, derived from measurements (three are those of functionals that match molecular beams, one of them RPBE), the mean absolute error was 0.41 eV (46% of the mean size) in rev-vdW-DF2, 0.50 (55%) in r²SCAN+rVV10, 0.35 (39%) in optB88-vdW and 0.16 (18%) in RPBE. On average rev-vdW-DF2 put the 7 from the gas 0.56 eV (77%) too low, the 5 splittings on the surface 0.29 eV (31%) too low and the 3 recombinations 0.28 eV (22%) too high. In rev-vdW-DF2, 29 differences between them of over 0.2 eV (0.87 on average) were 58% off, and 86% had the right sign. So rev-vdW-DF2 missed our pass mark (0.2 eV and 25%, with differences under 50% off and 85% right in sign). RPBE met it. Trends between faces are barely tested. No measured case had a halogen, a precursor or a large ligand, or was on Mo or a silicide.", "In all 26 whole reactions that were checked against tabulated enthalpies (of metal halides, carbonyls and RuO₄), all four methods put the way from the gaseous precursor to the film too far uphill, by a mean 1.6 to 1.9 eV a molecule (47% to 57% of the mean size). Their spread doesn't show this error, and how it's shared among the steps is unknown.", "A random 162 steps were searched again on PET-MAD alone, about three times as hard and from another seed. In rev-vdW-DF2 its top was over 0.1 eV lower (about 14% of a typical barrier) in 24, and that much higher in 11. Only 10 of the lower ones were converged saddles that lead to the products, and those were at most 0.5 eV lower.", "As a test of the program alone, VASP made r²SCAN+rVV10 single points on the same structures for 1099 steps of smaller fragments without spin. Its barriers differed from our DFT code's by a mean 0.004 eV (0.6% of their mean size), and by at most 0.03."], "outcome": "The top is a saddle that was converged on DFT's forces, with a negative curvature along its mode. DFT relaxations from its two sides gave the structures before and after it. Those could stop at 0.05 eV/Å, so either may be a shelf and no true minimum.", "top_above_the_reactants_eV": {"rev-vdW-DF2": 0.92, "r²SCAN+rVV10": 1.05, "optB88-vdW": 0.97, "RPBE": 0.98, "range": "0.13 eV, 13% of their mean size (0.13 eV without RPBE)"}, "reaction_energy_eV": {"rev-vdW-DF2": 0.14, "r²SCAN+rVV10": 0.21, "optB88-vdW": 0.23, "RPBE": 0.07, "range": "0.16 eV, 98% of their mean size (0.09 eV without RPBE)", "signs": "agree"}, "rates": {"about": "By transition-state theory, at kT/h over the highest in free energy of the top and the two sides, with no tunnelling, diffusion or count of equivalent paths. Where two fragments meet, a constant is per site, and is to be multiplied by both coverages. The adsorbate's atoms vibrate harmonically on a rigid slab, with imaginary modes and those under 50 cm⁻¹ raised to that, which understates the entropy of what is loosely bound.", "°C": [200, 300, 400], "forward": {"rev-vdW-DF2_zero_point_change_to_the_top_eV": -0.03, "rev-vdW-DF2_prefactor_over_the_top_at_300_°C_per_s": "5.5e+12", "log10_rate_constant_per_s": {"rev-vdW-DF2": [3.2, 4.9, 6.0], "r²SCAN+rVV10": [1.8, 3.7, 5.1], "optB88-vdW": [2.6, 4.4, 5.7], "RPBE": [2.6, 4.4, 5.6], "range": [1.4, 1.2, 0.9], "range_without_RPBE": [1.4, 1.2, 0.9]}}, "backward": {"rev-vdW-DF2_zero_point_change_to_the_top_eV": 0.01, "rev-vdW-DF2_prefactor_over_the_top_at_300_°C_per_s": "1.7e+12", "log10_rate_constant_per_s": {"rev-vdW-DF2": [3.8, 5.2, 6.3], "r²SCAN+rVV10": [3.2, 4.8, 5.9], "optB88-vdW": [4.2, 5.6, 6.6], "RPBE": [2.5, 4.2, 5.4], "range": [1.7, 1.4, 1.2], "range_without_RPBE": [1.0, 0.8, 0.7]}}}, "in_rev-vdW-DF2": {"apart": {"Ti(N(CH3)2)2Cl2*": "Ti to 3 Ti; N to 1 Ti (×2); Cl to 1 Ti", "SiH3*": "Si to 3 Ti; H to 1 Ti (×2)", "Ti(N(CH3)2)2Cl*": "Ti to 3 Si and 4 Ti; N to 1 Ti (×2); Cl to 1 Ti", "SiH3Cl*": "Si to 3 Ti; H to 1 Ti (×2); Cl to 1 Ti"}, "along_the_path": {"before": {"eV_against_the_top_on_the_structures_mesh": -0.35, "parting_Ti1–Cl20_Å": 2.45, "forming_Cl20–Si22_Å": 3.1, "bonded": "Ti to 2 Si and 3 Ti; N to 1 Ti (×2); Cl to 1 Ti; Si to 3 Ti; H to 1 Ti (×2)"}, "top": {"eV_against_the_top_on_the_structures_mesh": 0.0, "parting_Ti1–Cl20_Å": 3.44, "forming_Cl20–Si22_Å": 2.56, "bonded": "Ti to 3 Si and 3 Ti; N to 1 Ti (×2); Cl to 1 Ti; Si to 1 Si and 3 Ti; H to 1 Ti (×2)"}, "after": {"eV_against_the_top_on_the_structures_mesh": -0.03, "parting_Ti1–Cl20_Å": 3.73, "forming_Cl20–Si22_Å": 2.29, "bonded": "Ti to 3 Si and 3 Ti; N to 1 Ti (×2); Cl to 1 Ti; Si to 3 Ti; H to 1 Ti (×2)"}}, "at_the_top": {"bonds_to_the_slab_Å": {"Ti1–Si(s)": [2.69, 3.04, 3.16], "Ti1–Ti(s)": [2.95, 3.09, 3.1], "N6–Ti(s)": [2.1], "N15–Ti(s)": [2.1], "Cl20–Ti(s)": [2.36], "Si22–Ti(s)": [2.5, 2.5, 2.93], "Si22–Si(s)": [2.87], "H24–Ti(s)": [1.84], "H25–Ti(s)": [1.84]}, "own_bonds_Å": {"Ti1–N6": 2.15, "C2–N6": 1.48, "N6–C7": 1.49, "Ti1–N15": 2.15, "C11–N15": 1.49, "N15–C16": 1.48, "Ti1–Cl21": 2.3, "Cl20–Si22": 2.56, "Si22–H23": 1.49, "Si22–H24": 1.66, "Si22–H25": 1.67}, "bader_charge_e": -1.22, "bader_charges_e": {"Ti1": 1.61, "C2": 0.28, "N6": -1.16, "C7": 0.28, "C11": 0.27, "N15": -1.15, "C16": 0.28, "Cl20": -0.63, "Cl21": -0.59, "Si22": 1.3}, "work_function_eV": {"clean": 4.54, "with_it": 4.52}, "d_band_centre_of_the_bonded_atoms_when_clean_eV": 0.99, "moment_of_the_cell_μB": {"clean": 1.9, "with_it": 1.4}, "largest_move_of_a_slab_atom_Å": 0.29, "wavenumbers_cm-1": "68i 63 70 80 82 106 125 136 143 146 158 166 196 215 222 227 227 249 261 268 275 280 282 307 332 356 411 424 462 474 496 502 659 700 869 873 986 992 1052 1053 1065 1069 1101 1104 1179 1182 1261 1343 1365 1368 1393 1398 1406 1415 1417 1420 1427 1428 1432 1434 1440 1442 2150 2875 2881 2892 2905 2937 2945 2952 2969 2972 3010 3010 3015", "structure_Å": "Ti1 0.00 0.00 1.72; C2 -2.81 0.30 2.88; H3 -2.41 0.08 3.89; H4 -3.75 0.86 2.99; H5 -3.04 -0.66 2.39; N6 -1.82 1.08 2.10; C7 -1.62 2.36 2.83; H8 -1.40 2.16 3.89; H9 -0.79 2.93 2.41; H10 -2.53 2.98 2.75; C11 1.58 -2.42 2.87; H12 1.85 -3.48 2.72; H13 1.38 -2.26 3.94; H14 2.43 -1.79 2.58; N15 0.37 -2.09 2.07; C16 -0.77 -2.75 2.75; H17 -0.56 -3.82 2.88; H18 -0.93 -2.30 3.75; H19 -1.69 -2.66 2.16; Cl20 2.58 2.16 2.43; Cl21 0.43 0.25 3.97; Si22 2.48 4.63 1.73; H23 2.47 4.96 3.18; H24 4.12 4.84 1.63; H25 0.82 4.83 1.64; Ti(s) 0.32 0.28 -1.20; Ti(s) 0.76 -2.48 0.05; Ti(s) -2.32 1.22 0.07; Si(s) 2.43 -0.54 -0.02; Si(s) -1.51 -1.17 -0.17; Si(s) -0.05 2.55 -0.15; Ti(s) 2.48 2.21 0.07; Ti(s) 0.90 4.91 -0.20; Ti(s) 4.03 4.92 -0.21; Si(s) 2.44 6.93 0.02"}}, "doubts": ["Some of these results are doubtful; see the notes after them."], "notes_on_the_results": {"doubts": ["Ti(N(CH3)2)2Cl2* has no spin in r²SCAN+rVV10, which would make the slab a stronger magnet. Its energy includes rev-vdW-DF2's change with spin less the clean slab's, of 0.00 eV.", "SiH3* has no spin in r²SCAN+rVV10, which would make the slab a stronger magnet. Its energy includes rev-vdW-DF2's change with spin less the clean slab's, of -0.02 eV.", "SiH3* had the program's warning on its electronic state: unconfirmed state.", "Ti(N(CH3)2)2Cl* has no spin in r²SCAN+rVV10, which would make the slab a stronger magnet. Its energy includes rev-vdW-DF2's change with spin less the clean slab's, of -0.04 eV.", "Ti(N(CH3)2)2Cl* had the program's warning on its electronic state: unconfirmed state.", "SiH3Cl* has no spin in r²SCAN+rVV10, which would make the slab a stronger magnet. Its energy includes rev-vdW-DF2's change with spin less the clean slab's, of -0.01 eV.", "SiH3Cl* had the program's warning on its electronic state: unconfirmed state.", "The top has no spin in r²SCAN+rVV10, which would make the slab a stronger magnet. Its energy includes rev-vdW-DF2's change with spin less the clean slab's, of -0.05 eV.", "The top had the program's warning on its electronic state: changed order, unconfirmed state."]}, "run_times": ["a search for a fragment's poses with the learned potential PET-MAD (111 atoms): 1,988 s on 16 vCPUs (AMD EPYC).", "a search for a step's saddles with the learned potential PET-MAD (115 atoms): 2,524 s on 16 vCPUs (Intel Xeon).", "rev-vdW-DF2 search for a saddle and its ends in our DFT code, with the learned potential PET-MAD choosing the steps, 2 runs (115 atoms): 1,408 to 1,733 s each on 16 vCPUs (AMD EPYC).", "rev-vdW-DF2 relaxation of a slab in our DFT code (90 atoms): 550 s on 16 vCPUs (Intel Xeon).", "rev-vdW-DF2 single point on a slab in our DFT code, with a search for lower electronic states, 5 runs (90 to 115 atoms): 33 to 2,634 s each on 16 vCPUs (AMD EPYC, Intel Xeon).", "r²SCAN+rVV10 single point on a slab in our DFT code, with a search for lower electronic states, 2 runs (90 to 115 atoms): 231 to 279 s each on 16 vCPUs (AMD EPYC, Intel Xeon).", "optB88-vdW single point on a slab in our DFT code, with a search for lower electronic states, 2 runs (90 to 115 atoms): 1,334 to 1,746 s each on 16 vCPUs (AMD EPYC, Intel Xeon).", "RPBE single point on a slab in our DFT code, with a search for lower electronic states, 2 runs (90 to 115 atoms): 1,398 to 2,269 s each on 16 vCPUs (Intel Xeon).", "searches for saddles and their ends with a learned potential, and not DFT (115 atoms): 33 s on one shared H100.", "rev-vdW-DF2 force constants of an adsorbate by finite differences in our DFT code, 5 runs (115 atoms): 988 to 3,643 s each on 16 vCPUs (AMD EPYC, Intel Xeon)."]}